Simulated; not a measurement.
{"formula": "HgSe", "space_group": "F-43m", "property": "Seebeck coefficient against doping and temperature", "of": {"carriers": "holes"}, "method": {"name": "Boltzmann equation at a constant relaxation time, on HSE06's bands with spin–orbit coupling, as our own script fitted them to its levels and r²SCAN's", "program": "The DFT code and BoltzTraP2 26.3.1", "known_error": "In our tests on five undoped semimetals at 300 K, it had the wrong sign in two, and missed the measured coefficients by 8 to 79 μV/K, while it gave another, Fe₂VAl, a false gap of about 1 eV. In later tests with the DFT code on ScAs and WSi₂, whose bands overlap by over 1 eV, it had the right signs, and missed their small coefficients by up to 7 μV/K. In our tests on 16 doped crystals with gaps under 1 eV in r²SCAN, it missed 66 measured coefficients by 20 μV/K in the median, and nine in ten by under 70."}, "notes": ["BoltzTraP2 interpolated the bands from 97 k-points that symmetry leaves distinct, and misses further points near the edges by about 1 meV.", "The undoped values hang on the gap, and the coefficient above all on the assumption that electrons and holes have the same relaxation time.", "Each mass is that of one parabolic band with as many holes and the same conductivity or Seebeck coefficient. Those are of the holes alone, and count the undoped crystal's own among them.", "While one sign of carrier conducts, the coefficient depends on how the relaxation time changes with energy, and not on its length. The second set of values has scattering in proportion to the density of states, which in doped crystals missed measurements by more, nearly always falling short, and sometimes had the wrong sign.", "Doping only moves the Fermi level in the static crystal's bands, which is crude at 10²¹ per cm³. Phonon drag and polarons are left out, and whether the crystal can be so doped or so heated isn't calculated.", "The remaining notes are on the crystal's structure and ground state.", "A real form can lie above another if it is made at high pressure or temperature. DFT can also misrank two forms, as r²SCAN puts rutile above anatase, and hcp Co above bcc."], "caution": "Some of these results are doubtful; see the notes after them.", "structure": {"cell": {"a": 6.144}, "sites": [["Hg", "4a", 0, 0, 0], ["Se", "4c", 0.25, 0.25, 0.25]], "relaxed_in": "r²SCAN+rVV10", "starting_structure": "a measured one from the Crystallography Open Database"}, "values": {"net_doping_per_cm3": [1e+18, 1e+19, 1e+20, 1e+21], "seebeck_coefficient_microvolt_per_K": {"300 K": [-41, 140, 108, 41], "600 K": [-52, 37, 174, 79], "900 K": [-49, -3, 196, 113]}, "seebeck_coefficient_with_scattering_by_density_of_states_microvolt_per_K": {"300 K": [-78, -136, 10, 16], "600 K": [-62, -89, -123, 28], "900 K": [-54, -68, -128, 26]}, "conductivity_over_relaxation_time_1e18_per_ohm_m_s": {"300 K": [0.58, 0.66, 4.4, 39], "600 K": [1.6, 1.4, 4.4, 39], "900 K": [2.9, 2.6, 4.7, 38]}, "undoped_seebeck_coefficient_microvolt_per_K": {"300 K": -64, "600 K": -59, "900 K": -53}, "undoped_seebeck_coefficient_with_scattering_by_density_of_states_microvolt_per_K": {"300 K": -67, "600 K": -58, "900 K": -52}, "undoped_conductivity_over_relaxation_time_1e18_per_ohm_m_s": {"300 K": 0.65, "600 K": 1.7, "900 K": 3.0}, "undoped_carriers_of_each_sign_per_cm3": {"300 K": 1.3e+18, "600 K": 4.4e+18, "900 K": 9.5e+18}, "fermi_level_below_the_valence_band_top_eV": {"300 K": [-0.06, -0.01, 0.09, 0.35], "600 K": [-0.12, -0.07, 0.06, 0.34], "900 K": [-0.18, -0.14, 0.01, 0.32]}, "conductivity_mass_in_electron_masses": {"300 K": [0.6, 0.61, 0.65, 0.72], "600 K": [0.64, 0.64, 0.66, 0.73], "900 K": [0.67, 0.67, 0.68, 0.73]}, "seebeck_mass_in_electron_masses": {"300 K": [0.78, 0.79, 0.86, 1.4], "600 K": [0.88, 0.89, 0.94, 1.4], "900 K": [1.0, 1.0, 1.1, 1.4]}, "highest_power_factor_over_relaxation_time_1e10_W_per_m_K2_s": {"300 K": 6.5, "600 K": 24, "900 K": 49}, "doping_at_that_power_factor_per_cm3": {"300 K": 1e+21, "600 K": 1e+21, "900 K": 1e+21}, "seebeck_coefficient_at_that_power_factor_microvolt_per_K": {"300 K": 41, "600 K": 79, "900 K": 113}, "with_a_coefficient_of_at_least_100_microvolt_per_K": {"highest_power_factor_over_relaxation_time_1e10_W_per_m_K2_s": {"300 K": 5.2, "600 K": 21}, "doping_at_that_power_factor_per_cm3": {"300 K": 1e+20, "600 K": 5e+20}, "seebeck_coefficient_at_that_power_factor_microvolt_per_K": {"300 K": 101, "600 K": 101}}, "gap_of_these_bands_eV": 0.0}, "ground_state": {"method": "r²SCAN+rVV10", "program": "dft", "energy_above_hull_meV_per_atom": 24, "magnetic_order": "none"}, "notes_on_the_results": {"notes": ["The bands are r²SCAN's, corrected by a fit to HSE06's own levels at 58 k-points. Near the edges the fit misses a point that is left out of it by about 8 meV, on average.", "The bands have next to no gap or overlap, against next to no gap or overlap in r²SCAN with spin–orbit coupling. A narrow gap or an overlap can change much with the method, and these results with it.", "Within 0.3 eV of their top, the valence bands have maxima at Γ (one valley) and at a point near k = (0.06, 0.06, 0.01) (one valley, 0.27 eV lower). Here k is in the reciprocal axes of the conventional cell. Valleys with a barrier of under 15 meV between them count as one.", "If the real crystal has a gap, even HSE06 may leave it too narrow or closed, since the structure was relaxed without one, which can move the bonds that set it.", "The undoped crystal's own electrons and holes change the coefficient by 10 μV/K or more up to 10¹⁹ per cm³ at 300 K, up to 10²⁰ at 600 K and up to 10²⁰ at 900 K, and the second set's often at heavier doping and lower temperature too. Those values, of which some even have their sign reversed, hang on the gap, and on giving electrons and holes the same relaxation time.", "The highest power factor is sought among the dopings of 10¹⁷ to 10²¹ per cm³ that give the coefficient the carriers' own sign, and leave the Fermi level within 0.5 eV of the gap. At 300, 600 and 900 K it is still rising at one of those limits. At 300 and 600 K its coefficient is under 100 μV/K in size, so the carriers' own conduction of heat would leave a poor thermoelectric.", "The remaining notes are on the crystal's structure and ground state.", "The crystal lies 24 meV per atom above another structure of this formula, one from the Materials Project in space group P3_221.", "The ground state's bands, in r²SCAN+rVV10, touch or overlap only slightly, and that functional can close a real gap."]}, "run_times": {"this_property": ["r²SCAN single point, 2 runs (2 atoms): 1 s (6×6×6 k-mesh) and 4 s (15×15×15 k-mesh) on 4 vCPUs (Intel Xeon).", "r²SCAN single point with band energies, 3 runs (2 atoms, 9×9×9 k-mesh): from 2 s (bands at 2 k-points) to 8 s (bands at 413 k-points) on 4 vCPUs (Intel Xeon), summing to 15 s.", "r²SCAN+SOC single point with band energies, 6 runs (2 atoms, 1,024 k-points): from 14 s (bands at 5 k-points) to 20 s (bands at 26 k-points) on 4 vCPUs (AMD EPYC), summing to 1.8 min.", "Gaussian-process model of a hybrid's correction to the bands, 3 runs: 1 s each on 4 vCPUs (Intel Xeon), summing to 3 s.", "HSE06+SOC single point with band energies, 2 runs (2 atoms, 5×5×5 k-mesh, light settings): 83 s (bands at 20 k-points) and 2.0 min (bands at 28 k-points) on 16 vCPUs (AMD EPYC).", "BoltzTraP2, band interpolation and Boltzmann transport (2 atoms, 8 bands, 97 irreducible k-points): 17 s on 4 vCPUs (Intel Xeon).", "BoltzTraP2, band interpolation and search for valleys (2 atoms, 8 bands, 97 irreducible k-points): 25 s on 4 vCPUs (Intel Xeon).", "Together these used 66 vCPU-minutes."]}}